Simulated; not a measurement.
{"film": "amorphous Ga–Zn oxide (Ga:Zn = 2:1)", "defect": "an oxygen vacancy", "method": "Plane-wave PAW DFT in VASP 6.6.1, with the potentials In_d, Ga_d_GW, Zn, O and H, at 450 eV, in a periodic amorphous cell of about 72 metal atoms, made self-consistent at the one k-point (¼, ¼, ¼). Each run begins with a rough one in PBEsol, which in a charged cell gives a BRMIX warning, as it starts from neutral atoms. Every run is a single point at a structure that r²SCAN relaxed in our DFT code, in a cell that a learned potential had quenched. A defect's structure is a minimum from a search about one site. It needn't be the lowest there, nor its charge the stable one. The cell has one defect for about 100 O, and a uniform background cancels any charge. Its O are matched to the perfect film's by the least movement, which also names any vacant site, and a distance from the defect is from the nearest of that site and its H. The O K edge is the absorption of X-rays by one O's 1s electron, in the dipole approximation, as the mean of three polarisations. The cell is made self-consistent, without spin, with a whole 1s electron or half of one taken from that O and from the cell, in the meta-GGA r²SCAN or LAK. With that density held, the empty levels are found at four special k-points. A line's energy is its level, plus the cost in total energy of the whole hole in the same functional, plus one constant for each method, which puts crystalline ZnO's highest peak at 537.6 eV, the median of seven published spectra, which span 1.1 eV. Lines are Gaussians, 1 eV wide at half height, and there are no vibrations or excitations of a second electron. Everything is for 528 to 548 eV. The edge is where the cross-section first reaches 0.25 Mb, the mean energy is weighted by it, and a peak is a maximum that stands out by 3% of the highest. An initial-state shift is the depth of r²SCAN's 1s level with no hole, less the mean in the perfect cell. For that, the levels of the half of the atoms that lie furthest from the defect are aligned with the perfect cell's. The O is the hydroxyl's, or at a vacancy the one within 4 Å whose level the vacancy changes most, up or down. It's compared with the O at the same site of the perfect film. A film's spectrum would be the mean over all its O. In, Ga and Zn count as bonded to O within 2.65, 2.35 and 2.5 Å, and to H within 2.45, 2.2 and 2.25, and H to O within 1.3.", "film's_making": "The film is modelled by 8 cubic, periodic and stoichiometric cells of 168 atoms, with no surface and no hydrogen of their own. A learned potential cooled each from a melt, at 10 K/ps from 1,900 to 700 K, at no pressure. r²SCAN relaxed the cells to zero pressure, though a cube keeps a shear stress of about 1 GPa, and aged them: it put a vacancy (neutral, and +2) or a proton at each O, or a hydride beside each metal atom, relaxed, undid that and relaxed again, and kept any form that was over 0.04 eV lower with no O–O or metal–metal bond. A wider search can still find lower ones. A sputtered or ALD film isn't made so, and its structure may differ.", "known_errors": "At three sites in r²SCAN with a whole hole, a 3×3×3 mesh in place of the four k-points changed the cross-section by 1% on average, and moved the edge and peaks by at most 0.1 eV, though a faint peak can come or go. No larger cell was tried, and no second code has repeated a spectrum.", "lab_check": "Six measured peaks of crystalline β-Ga₂O₃, In₂O₃ and Mg(OH)₂ were compared with our nearest ones. On the scale that we had fixed beforehand, from the highest peaks of ZnO and MgO, r²SCAN's with a whole hole were 1.0 eV off on average, or 30% of the peaks' spacing, which misses our bar of 15%. That matched different peaks of MgO, so after seeing the spectra we set the scale here on ZnO alone. On it the miss is 0.5 eV (15%) with a whole hole in either functional, which is no fresh test. Half a hole does as well on the oxides, but gives no separate first peak in the hydroxide. The heights weren't checked, and we found no measured spectrum of a film like these or of a defect.", "series": "O K edges: oxygen vacancies in amorphous Ga–Zn oxide (Ga:Zn = 2:1)", "cell": {"name": "cell 2, site 126", "atoms_with_no_defect": "Ga48 Zn24 O96", "side_Å": 12.77, "film's_density_g/cm³": 5.08}, "charge": "0", "metals_about_the_vacant_site_in_the_perfect_film": "Ga2Zn2", "atoms_within_4_Å_of_the_defect_or_described_below,_by_their_numbers_in_this_cell,_xyz_in_Å": "the vacant site: 0.00 0.00 0.00; Ga 24: -0.76 1.15 0.24; Ga 8: -0.69 -1.35 -0.43; Zn 54: 1.39 -0.25 1.57; O 127: 2.32 -0.12 -0.10; O 136: 0.39 1.68 1.79; Zn 63: 1.80 0.35 -1.85; O 83: -0.51 2.57 -0.86; O 131: 0.56 -2.70 0.01; O 144: -2.04 -1.89 0.83; O 122: -2.51 1.08 1.04; O 101: 0.32 0.53 -3.05; O 121: 0.55 -1.57 2.70; O 119: -1.46 -2.06 -1.99; Ga 20: -2.91 -0.56 1.76; Zn 48: -1.11 -0.60 -3.35; Ga 43: 0.45 -3.15 1.76; Ga 0: 2.10 2.49 1.75; O 106: 2.93 0.85 2.25; Zn 71: 1.23 3.55 -1.18", "O": "atom 127", "is": "the most changed O within 4 Å", "neighbours_(and_how_many_O_each_metal_has)": "Zn at 1.88 Å (4 O), Zn at 1.91 Å (4 O), Zn at 1.95 Å (5 O)", "from_the_defect_Å": 2.32, "in_the_perfect_film": "Zn at 1.96 Å (5 O), Zn at 1.98 Å (5 O), Ga at 2.00 Å (4 O), Zn at 2.02 Å (4 O)", "moved_from_there_Å": 0.59, "initial-state_shift_in_r²SCAN_eV": -0.97, "of_which_the_change_from_the_perfect_film_eV": -0.34, "absorption_in_the_perfect_film": {"cross-section_in_Mb_at_every_0.5_eV_from_528_eV": {"r²SCAN, whole hole": "0.00 0.00 0.00 0.00 0.00 0.01 0.03 0.08 0.19 0.37 0.62 0.77 0.82 0.84 0.85 0.91 0.91 0.81 0.69 0.66 0.74 0.82 0.84 0.84 0.77 0.69 0.62 0.63 0.61 0.53 0.45 0.39 0.35 0.33 0.32 0.34 0.38 0.38 0.35 0.33 0.33", "r²SCAN, half a hole": "0.00 0.00 0.00 0.00 0.01 0.02 0.06 0.13 0.22 0.37 0.53 0.64 0.73 0.80 0.88 0.94 0.93 0.89 0.84 0.78 0.78 0.84 0.94 1.02 1.01 0.93 0.90 0.87 0.78 0.68 0.60 0.51 0.46 0.43 0.41 0.44 0.47 0.44 0.41 0.40 0.41", "LAK, whole hole": "0.00 0.00 0.00 0.00 0.00 0.01 0.04 0.12 0.24 0.44 0.64 0.74 0.81 0.82 0.81 0.85 0.87 0.77 0.66 0.64 0.71 0.78 0.82 0.82 0.73 0.65 0.60 0.60 0.57 0.49 0.43 0.38 0.34 0.32 0.31 0.34 0.38 0.38 0.35 0.33 0.33"}, "peaks_in_eV_(and_Mb)": {"r²SCAN, whole hole": "535.8 (0.93), 539.2 (0.85), 546.3 (0.39)", "r²SCAN, half a hole": "535.6 (0.95), 539.7 (1.03), 545.9 (0.47)", "LAK, whole hole": "535.8 (0.87), 539.2 (0.83), 546.3 (0.39)"}, "edge_eV": {"r²SCAN, whole hole": 532.19, "r²SCAN, half a hole": 532.11, "LAK, whole hole": 532.03}, "mean_energy_eV": {"r²SCAN, whole hole": 538.86, "r²SCAN, half a hole": 539.27, "LAK, whole hole": 538.81}}, "absorption_with_the_defect": {"cross-section_in_Mb_at_every_0.5_eV_from_528_eV": {"r²SCAN, whole hole": "0.00 0.00 0.00 0.00 0.01 0.04 0.13 0.29 0.45 0.66 0.79 0.79 0.80 0.88 1.00 0.95 0.72 0.52 0.44 0.45 0.47 0.47 0.50 0.54 0.54 0.52 0.50 0.52 0.54 0.48 0.42 0.40 0.39 0.41 0.45 0.49 0.49 0.48 0.48 0.47 0.46", "r²SCAN, half a hole": "0.00 0.00 0.00 0.01 0.03 0.10 0.22 0.32 0.47 0.60 0.66 0.70 0.80 0.99 1.19 1.18 0.93 0.67 0.57 0.56 0.56 0.57 0.61 0.62 0.62 0.60 0.58 0.63 0.62 0.55 0.49 0.46 0.47 0.50 0.55 0.56 0.56 0.55 0.53 0.53 0.54", "LAK, whole hole": "0.00 0.00 0.00 0.00 0.01 0.06 0.18 0.33 0.50 0.70 0.77 0.79 0.81 0.87 0.95 0.86 0.65 0.49 0.45 0.46 0.47 0.46 0.49 0.53 0.52 0.49 0.46 0.48 0.49 0.45 0.40 0.39 0.39 0.41 0.46 0.49 0.48 0.48 0.47 0.45 0.45"}, "peaks_in_eV_(and_Mb)": {"r²SCAN, whole hole": "535.1 (1.01), 539.7 (0.54), 541.9 (0.54), 545.7 (0.50)", "r²SCAN, half a hole": "535.2 (1.22), 539.9 (0.62), 541.7 (0.64), 545.3 (0.56)", "LAK, whole hole": "535.0 (0.95), 539.6 (0.53), 541.9 (0.49), 545.6 (0.49)"}, "edge_eV": {"r²SCAN, whole hole": 531.36, "r²SCAN, half a hole": 531.16, "LAK, whole hole": 531.24}, "mean_energy_eV": {"r²SCAN, whole hole": 538.82, "r²SCAN, half a hole": 538.95, "LAK, whole hole": 538.74}}, "change_from_the_perfect_film_eV": {"edge": {"r²SCAN, whole hole": -0.83, "r²SCAN, half a hole": -0.95, "LAK, whole hole": -0.79}, "mean energy": {"r²SCAN, whole hole": -0.04, "r²SCAN, half a hole": -0.32, "LAK, whole hole": -0.07}}, "run_times": ["r²SCAN ground state, with core levels and field gradients, in VASP, 2 runs (167 to 168 atoms): 451 to 1,046 s each on 16 vCPUs (AMD EPYC, Intel Xeon).", "r²SCAN single point with a core hole, and its absorption at that density, in VASP, 2 runs (167 to 168 atoms): 1,900 to 2,124 s each on 16 vCPUs (AMD EPYC).", "r²SCAN single point with half a core hole, and its absorption at that density, in VASP, 2 runs (167 to 168 atoms): 1,428 to 1,914 s each on 16 vCPUs (AMD EPYC, Intel Xeon).", "LAK single point with a core hole, and its absorption at that density, in VASP, 2 runs (167 to 168 atoms): 1,626 to 2,381 s each on 16 vCPUs (AMD EPYC).", "LAK ground state, with core levels and field gradients, in VASP, 2 runs (167 to 168 atoms): 470 to 536 s each on 16 vCPUs (AMD EPYC)."]}